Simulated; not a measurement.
{"formula": "Ta", "space_group": "Im-3m", "property": "optical response and colour of a metal", "method": {"name": "r²SCAN", "program": "dft", "known_error": "In our tests on 21 metals, its reflectance near 633 nm missed the measured one by 4 percentage points in the median, but by 19 to 28 in copper, TiN and AuAl₂, and in an earlier test by 38 in VN."}, "notes": ["The spectrum is that of independent particles, without local fields or spin–orbit coupling. The free electrons' damping isn't calculated, but taken as 0.1 eV. The transitions between bands are smeared by 0.1 eV, and their lifetimes, which would smooth peaks and dips, are left out.", "A reflectance is a flat surface's at normal incidence, and the colour is that of its mirror reflection in daylight. They and ε are means over polarisations. The film is free-standing and has that mean ε, and the sunlight is AM1.5G. The sphere is far smaller than the wavelength, and a value for a range is a mean over photon energy. The dip is the lowest clear local minimum from 390 to 750 nm, and its place is only rough.", "The lowest plasmon is taken as the first energy at which ε₁ rises through zero with an ε₂ under 2, or under 5 if that zero is sharp. The strongest peak of energy loss can lie far higher. Over 8 eV ε₁ often grazes zero, so the plasmon can be many eV wide, and another zero could have counted. Its energy hasn't been tested against measurement.", "The remaining notes are on the crystal's structure and ground state.", "A real form can lie above another if it is made at high pressure or temperature. DFT can also misrank two forms, as r²SCAN puts rutile above anatase, and hcp Co above bcc."], "caution": "The crystal's structure or ground state is in some doubt; see the notes after the results.", "values": {"unscreened_plasma_energy_of_free_electrons_eV": 8.85, "lowest_plasmon_eV": 21.9, "interband_onset_eV": null, "reflectance_percent": {"450 nm": 40, "550 nm": 33, "633 nm": 56, "650 nm": 62}, "permittivity_at_633_nm": {"ε1": -4.7, "ε2": 6.3}, "dip_in_reflectance": {"wavelength_nm": 550, "reflectance_percent": 33}, "interband_ε2": {"0.5 eV": 3.6, "0.75 eV": 3.7, "1 eV": 5.0, "1.25 eV": 6.4, "1.5 eV": 6.5, "2 eV": 5.3, "3 eV": 14, "5 eV": 14}, "plasmonic_quality_−ε1/ε2_at_633_nm": 0.74, "colour_CIELAB": {"L*": 68, "a*": 15, "b*": -3, "C*": 15}, "sunlight_absorbed_by_an_opaque_piece_percent": 32, "daylight_through_a_10_nm_film_percent": 48, "absorption_of_a_small_sphere_in_water_um2_per_um3": {"400 to 700 nm": 19, "700 to 1350 nm": 3.6}, "mean_interband_ε2_from_800_to_2500_nm": 5.1}, "measured": ["Measured: plasma energy 6.2 eV."], "structure": {"cell": {"a": 3.305}, "sites": [["Ta", "2a", 0, 0, 0]], "relaxed_in": "r²SCAN", "starting_structure": "a measured one from the Crystallography Open Database"}, "ground_state": {"method": "r²SCAN", "program": "dft", "energy_above_hull_meV_per_atom": 9, "magnetic_order": "none"}, "notes_on_the_results": {"notes": ["The mean ε₁ first rises through zero at 2.15 eV, but with an ε₂ of 6.9 that is too damped to count as a plasmon. The lowest zero that is sharp, or has little loss, is the plasmon at 21.90 eV.", "Up to 8 eV, the mean ε₂ of the transitions between bands has local peaks of 6.6 at 1.4 eV, 16 at 3.4 eV and 25 at 5.6 eV. It is already over 1 at 0.3 eV, the lowest energy that is looked at, so no onset is given. A clear window, in which it stays under 1 just above the plasmon, is looked for only where the plasmon lies under 5 eV.", "Between 0.5 and 5 eV, a small sphere of it in water absorbs with its most prominent peak at 2.00 eV, where its cross-section for each volume is 34 μm² per μm³ and ε is −3.5 + 6.3i. The sphere's plasmon needs ε₁ near −3.5 and a small ε₂.", "The remaining notes are on the crystal's structure and ground state.", "The crystal lies 9 meV per atom above another structure of this formula, a measured one (COD 2105715) in space group P-42_1m."]}, "run_times": {"this_property": ["r²SCAN single point with independent-particle optics (1 atom, 15×15×15 k-mesh, 12 empty bands): 9 s on 4 vCPUs (AMD EPYC)."]}}